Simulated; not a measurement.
{"formula": "Y3Bi2S", "space_group": "P-3m1", "property": "orbital make-up of the electronic states", "method": {"name": "r²SCAN+rVV10, with Löwdin's projections of the states", "program": "our DFT code", "known_error": "In our tests on 61 crystals, our DFT code and VASP agreed within 0.05 eV on a centre and 1 point on a share nine times in ten, but another choice of orbitals often changes a share by 10 to 60% of itself, and typically moves a centre by 0.1 eV, or by 0.3 for an early metal's d and 0.7 for a metal's p."}, "notes": ["Our DFT code projects the states on free atoms' orbitals, made orthogonal by Löwdin's method, and our own script averages over energy, so counts and shares are approximate.", "A shell's centre is the mean energy of the middle 80% of its filled states, over all its element's atoms, and its marks are the means around their 10% and 90% points. Its count includes its share of the bonds, so a formally empty shell has one too.", "Energies are from the Fermi level, and states are counted down to −17 eV. A shell may have gaps between its marks, so its centre is a mean and needn't be a level. Weight in a distant band can pull a mark far out, and the centre too.", "Densities of states are of both spins, and are converged to about 5%, except beside narrow peaks and in dips. Those at the Fermi level are averaged over about 0.1 eV, so beside a steep edge they take in its tail.", "The rest of the states lies in shells that aren't named, such as most elements' outer s, or in no orbital, as between the atoms. Most metals' empty p shells aren't projected on, so their neighbours' counts and shares take in part of that weight.", "The d shell of Y is wide enough to take in part of the neighbours' states, so its weight in the filled states and at the Fermi level can be too high.", "These states are calculated without spin–orbit coupling, which would split Bi 6p."], "structure": {"cell": {"a": 4.258, "c": 10.495}, "sites": [["Y", "1a", 0, 0, 0], ["Y", "2d", "1/3", "2/3", 0.359], ["Bi", "2d", "1/3", "2/3", 0.8207], ["S", "1b", 0, 0, 0.5]], "relaxed_in": "r²SCAN+rVV10", "starting_structure": "a calculated one from the Open Quantum Materials Database"}, "values": {"filled_shells": {"Y 4d": {"electrons_per_atom": 2.0, "centre_eV": null, "lower_mark_eV": null, "upper_mark_eV": -0.6}, "Bi 6s": {"electrons_per_atom": 1.6, "centre_eV": -11.15, "lower_mark_eV": -11.6, "upper_mark_eV": -10.6}, "Bi 6p": {"electrons_per_atom": 3.8, "centre_eV": -2.59, "lower_mark_eV": -4.0, "upper_mark_eV": -1.4}, "S 3p": {"electrons_per_atom": 4.7, "centre_eV": -5.24, "lower_mark_eV": -5.9, "upper_mark_eV": -4.1}}, "states_at_the_fermi_level_per_eV_per_atom": 0.3, "mean_states_per_eV_per_atom_in_ranges_from_the_fermi_level": {"−1.5 to 0 eV": 0.25, "−0.3 to 0 eV": 0.28, "0 to 0.3 eV": 0.32, "0 to 1.5 eV": 0.5}, "shares_at_the_fermi_level_percent": {"Y 4d": 77, "Bi 6p": 13, "S 3p": 3, "Bi 6s": 1, "the rest": 8}, "states_at_the_fermi_level_per_eV_per_atom_of_its_element": {"Y 4d": 0.45, "Bi 6s": 0.005, "Bi 6p": 0.11, "S 3p": 0.048}}, "ground_state": {"method": "r²SCAN+rVV10", "program": "our DFT code", "energy_above_hull_meV_per_atom": 68, "magnetic_order": "none"}, "notes_on_the_results": {"notes": ["Part of Y 4d lies far down, among the s bands, which pull its lower mark down to −9.1 eV, and can pull its centre too, which comes out at −3.06 eV, so neither is given as a value.", "Within 1.5 eV of the Fermi level the density of states, per eV and atom and averaged over about 0.1 eV, is highest (0.76) at +1.15 eV. Within 1.5 eV of the Fermi level it is lowest (0.17) at −0.95 eV."]}, "run_times": {"this_property": ["Our DFT code, r²SCAN+rVV10 single point with density of states (6 atoms, 400 k-points, 2,268-point k-mesh for the density of states): 13 s on 16 vCPUs (AMD EPYC)."]}}